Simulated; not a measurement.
{"formula": "PtTeSe4", "space_group": "C2/m", "property": "point defect", "of": {"defect": "F on Se's site", "site": ["Se", "4i", 0.1329, 0, 0.3474]}, "method": {"name": "r²SCAN+rVV10 supercell at one k-point, searched from several starting structures in PBEsol, corrected for its size, and set against HSE06's band edges", "program": "VASP 6.6.1, with our DFT code for the band edges and the permittivity, and pydefect 0.10.1 for the correction"}, "notes": ["Charges from +1 to −1 were calculated, in a supercell of 48 atoms whose images lie 10.1 Å apart. There, at one mean-value k-point, away from Γ, VASP relaxed 13 defect structures with PBEsol, and then, with r²SCAN+rVV10, the best at each charge that the defect held. A relaxation stops, often at its first step in the second functional, once it is predicted to gain under 4 meV more in the first or 8 meV in the second, and that gain is counted. One that runs out of steps may have up to 50 meV left. The size correction (after Kumagai and Oba) uses a static permittivity of 13 to 63 by axis, from our DFT code's perturbation theory with r²SCAN. That functional gives this crystal a direct gap of only 0.40 eV, so the permittivity is a rough one, from a coarse k-mesh that avoids the points of high symmetry. Of two sites it is on the one that is lowest at a charge of +1, by 0.58 eV in PBEsol. Its other charges were started only there, and on another site its levels may differ.", "The remaining notes are on the crystal's structure and ground state.", "Without spin–orbit coupling, a narrow gap in r²SCAN+rVV10 of a compound of Sb, Te, Hg or Tl can be too wide as well as too narrow."], "caution": "Some of these results are doubtful; see the notes after them.", "structure": {"cell": {"a": 12.075, "b": 3.797, "c": 6.588, "beta": 101.02}, "sites": [["Pt", "2a", 0, 0, 0], ["Te", "2d", 0, 0.5, 0.5], ["Se", "4i", 0.1329, 0, 0.3474], ["Se", "4i", 0.3791, 0, 0.0923]], "relaxed_in": "r²SCAN+rVV10", "starting_structure": "a calculated one from the Open Quantum Materials Database"}, "values": {"host_band_gap_eV": 0.43, "stable_charges": [1, -1], "transition_levels": [{"charges": "+1/-1", "above_valence_band_eV": 0.11, "below_conduction_band_eV": 0.31}], "formation_energy_with_fermi_level_at_valence_band_top_eV": {"+1": 0.93, "-1": 1.16}, "formation_energy_with_fermi_level_in_mid_gap_eV": 0.94, "growth_for_these_energies": {"favours_the_defect": "most", "chemical_potentials_from_elements_at_0_K_eV": {"F": -2.83, "Se": -0.01}, "in_equilibrium_with": ["the phases into which the crystal would decompose, in its place", "solid TeSe₂ from the Materials Project", "solid TeF₄ from the Materials Project", "solid Te₂Se from our own calculations"]}}, "ground_state": {"method": "r²SCAN+rVV10", "program": "our DFT code", "energy_above_hull_meV_per_atom": 63, "magnetic_order": "none"}, "notes_on_the_results": {"notes": ["Aligned by the mean electrostatic potential, HSE06's valence-band top lies 0.12 eV below r²SCAN+rVV10's, and its conduction-band bottom 0.20 eV above r²SCAN+rVV10's, whose gap is 0.11 eV with the supercell's settings. These values leave out spin–orbit coupling, which widens the ground state's gap by 0.02 eV. Unless it is said below, a deep level stays put while those edges move, so its depth changes by that edge's shift.", "The level (+1/−1) takes more than one electron at once (negative U), and there the charge 0 lies 0.11 eV higher by a hydrogen-like estimate.", "At a charge of +1, it has 1 Pt at 2.13 Å and 2 Te at 2.59 Å, where Se had 1 Pt at 2.53 Å and 2 Te at 2.79 Å, and lies 0.5 Å off the site. At a charge of −1, it has 2 Te at 2.23 to 2.46 Å, where Se had 1 Pt at 2.53 Å and 2 Te at 2.79 Å (of which 1 Pt is now 3.33 Å away), and lies 1.1 Å off the site, and one Se atom has moved 0.9 Å away from the defect's site.", "These energies put the crystal 63 meV per atom above its competing phases of other formulas, so it is taken as level with them, which narrows the chemical potentials' range or fixes them.", "F₂ is taken as no richer than at 1000 K and 1 bar, and all else is at 0 K. No growth is in equilibrium with so unstable a crystal. Its own atoms' chemical potentials are on average 0.06 eV higher than those that are used, and one element's may be many times that, which would shift the formation energies, but not the levels.", "The level (+1/−1) lies so near the valence-band top that the charge +1 may not be stable. Only the nearest neighbours are listed, so longer bonds may be left out.", "The remaining notes are on the crystal's structure and ground state.", "The crystal's relaxation began in space group P-1 with 6 atoms in the primitive cell, and ended within 0.03 Å of the higher symmetry of space group C2/m."], "on_the_method": {"known_error": "Twenty donors' levels were 0.15 eV from measured ones on average, but the seven deeper than 0.1 eV were 0.4 off and the worst 1.4; formation energies were 0.5 eV off for Schottky and Frenkel pairs, nearly all in halides, and a like calculation of neutral oxygen vacancies was 0.8 eV off."}}, "run_times": {"this_property": ["Our DFT code, r²SCAN single point, 2 runs (6 atoms): 6 s (72 k-points) and 15 s (288 k-points) on 4 vCPUs (AMD EPYC).", "Our DFT code, r²SCAN single point with band energies (6 atoms, 160 k-points, bands at 390 k-points): 10 s on 16 vCPUs (AMD EPYC).", "Our DFT code, r²SCAN single point with band energies, 2 runs (6 atoms, 160 k-points): 14 s (bands at 91 k-points) and 14 s (bands at 90 k-points) on 4 vCPUs (AMD EPYC).", "Our DFT code, HSE06 single point with band energies, 3 runs (6 atoms, 112 k-points): from 3.0 min (bands at 9 k-points) to 4.0 min (bands at 14 k-points) on 16 vCPUs (AMD EPYC), summing to 10 min.", "Our DFT code, HSE06 single point (6 atoms, 112 k-points): 87 s on 16 vCPUs (AMD EPYC).", "Our DFT code, r²SCAN single point with band energies (6 atoms, 128 k-points, bands at 4 k-points): 10 s on 4 vCPUs (AMD EPYC).", "Our DFT code, r²SCAN DFPT permittivity and Born charges with their ground state (6 atoms, 72 k-points): 91 s on 16 vCPUs (AMD EPYC).", "Our DFT code, r²SCAN DFPT Γ-point phonons with their ground state (6 atoms, 72 k-points): 4.5 min on 16 vCPUs (AMD EPYC).", "pydefect, finite-size charge corrections, 12 runs: 2 to 4 s each on 4 vCPUs, summing to 27 s.", "Its runs, timed or not, include those on the perfect crystal, and any on an element, but not those behind its hull of competing phases."]}}